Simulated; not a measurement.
{"formula": "Rb2PaIr3O12", "space_group": "R-3m", "property": "relaxed structure and formation energy", "method": {"name": "r²SCAN", "program": "The DFT code, and the DFT code for spin–orbit coupling, in r²SCAN's locally collinear form", "known_error": "On compounds of Pa to Cm in our tests, with or without rVV10, it missed over 50 measured formation enthalpies by 0.07 to 0.08 eV per atom and 147 volumes by 2.2% on average. Its competing phases and elements may have used any of our builds. Put on one zero, their energies agreed within 0.13 meV per atom in nine of ten, but about one magnetic run in fifty ended in another state."}, "notes": ["A learned potential took the relaxation's first steps, and DFT finished it. No distortion of lower symmetry was looked for, except any that an order of spins or orbitals brings, so the crystal may be unstable against one.", "The hull is built from a list of measured and predicted phases of these elements, in the same method. Most of those were relaxed by a learned potential and then loosely by DFT, which in a few left the potential's cell as it was.", "In our tests the cohesive energies of 22 transition metals missed by 0.4 eV per atom on average, and a compound carries its elements' errors in proportion.", "In our tests the cohesive energies of Th to Cm missed by up to 1 eV per atom.", "The states at the Fermi level are averaged over about 0.1 eV.", "A label such as O1 counts that element's sites, in the structure's order.", "The formation energy is relative to bcc Rb, tetragonal Pa, fcc Ir and O₂ molecules.", "Our list of phases has no other structure of this formula, so none was compared.", "Few compounds of Pa have been made, so a missing competing phase is likelier than usual.", "Protactinium has no stable isotope, so this crystal is radioactive.", "Without a U, r²SCAN can turn an insulating oxide or halide with moments into a metal.", "The magnetic orders were compared without spin–orbit coupling, which is strong on Ir, and can change which is lowest.", "r²SCAN can give a metal moments that are too large, or that the real one lacks, and can choose the wrong order."], "caution": "Some of these results are doubtful; see the notes after them.", "structure": {"cell": {"a": 7.186, "c": 18.824}, "sites": [["Rb", "6c", 0, 0, 0.3839], ["Pa", "3a", 0, 0, 0], ["Ir", "9d", 0.5, 0, 0.5], ["O", "18h", 0.1292, 0.8708, 0.1785], ["O", "18h", 0.1423, 0.8577, 0.9349]], "relaxed_in": "r²SCAN", "before_relaxation": {"source": "a calculated one from the Alexandria database", "space_group": "R-3m", "cell": {"a": 7.276, "c": 18.978}, "sites": [["Rb", "6c", 0, 0, 0.3819], ["Pa", "3a", 0, 0, 0], ["Ir", "9d", 0.5, 0, 0.5], ["O", "18h", 0.1296, 0.8704, 0.1791], ["O", "18h", 0.141, 0.859, 0.9354]]}}, "values": {"formation_energy_eV_per_atom": -1.566, "energy_above_hull_meV_per_atom": 37, "cohesive_energy_eV_per_atom": 5.08, "band_gap_eV": 0.0, "states_at_fermi_level_per_eV_per_atom": 0.21, "unenhanced_sommerfeld_coefficient_mJ_per_K2_per_mol_of_atoms": 0.49, "density_g_per_cm3": 6.93, "volume_Å3_per_atom": 15.59, "magnetic_order": "ferrimagnetic", "kind_of_order_is_decided_in_this_method": true, "net_moment_μB_per_formula_unit": 0.5, "formation_energy_with_spin_orbit_eV_per_atom": -1.596, "band_gap_with_spin_orbit_eV": 0.0, "states_at_fermi_level_with_spin_orbit_per_eV_per_atom": 0.11, "dimensions_of_bonding": 3, "is_polar": false, "nearest_neighbours_Å": {"Ir–O": 1.9, "Pa–O": 2.15, "Rb–O": 3.21}, "neighbours": {"Rb": "15 O at 3.21 to 3.62 Å [3 more O at 4.19 Å]", "Pa": "6 O at 2.15 Å [PaO₆ octahedron]", "Ir": "6 O (4 at 1.90 and 2 at 1.94 Å) [IrO₆ octahedron, angles 86 to 94°]", "O1": "2 Ir at 1.90 Å (142° apart) and 2 Rb at 3.21 and 3.50 Å", "O2": "1 Ir at 1.94 Å, 1 Pa at 2.15 Å and 3 Rb (1 at 3.22 and 2 at 3.62 Å)"}, "shortest_distances_of_other_pairs_Å": {"Ir–Ir": 3.59, "Pa–Ir": 3.76}, "lowest_mixture_of_other_formulas": [{"formula": "RbIr2O6", "space_group": "Fd-3m", "share_of_atoms": 0.75, "formation_energy_eV_per_atom": -1.016, "structure_is_from": "OQMD"}, {"formula": "RbPaO3", "space_group": "Pm-3m", "share_of_atoms": 0.139, "formation_energy_eV_per_atom": -3.357, "structure_is_from": "the Materials Project"}, {"formula": "Pa2O5", "space_group": "R-3m", "share_of_atoms": 0.097, "formation_energy_eV_per_atom": -3.848, "structure_is_from": "our own calculations"}, {"formula": "O2", "space_group": "C2/m", "share_of_atoms": 0.014, "formation_energy_eV_per_atom": -0.028, "structure_is_from": "the Materials Project"}], "energy_above_that_mixture_meV_per_atom": 37}, "notes_on_the_results": {"notes": ["The values with spin–orbit coupling rest on a further run, with no atom moved and the spins started along c. All the others leave it out. With Pa to Cm we haven't tested the coupling's effect on the formation energy against measurement, and it can differ much between functionals and between programs. The states vary steeply with energy near the Fermi level, so their average can be far from the density at that level itself.", "Through its 6 O, Pa shares corners with 6 Ir. Through its 6 O, Ir shares corners with 2 Pa and 4 Ir (Ir–O–Ir 142°). That count leaves out Rb.", "A non-collinear magnetic order, of which none was calculated, is likely to be lower.", "In its magnetic order, a distortion strains the crystal by up to 0.2% and shifts atoms by up to 0.02 Å, which is averaged out in the structure that is given.", "With spin–orbit coupling it has no gap, as the last band that the electrons could fill and the next, of both spins together, overlap by at least 0.02 eV. Without it there is none, as they overlap by at least 0.08 eV. The two overlaps come from different k-points, so a change in them needn't all be the coupling's.", "With the coupling, single spins ended up to 80° from their starting order and axis, so its changes include that.", "With spin–orbit coupling, Ir's spin density can point many ways within each atom, and r²SCAN has no unique form for that. The run with it takes the locally collinear form, which follows the spin's direction at each point. The gap and Ir's spin can depend strongly on that choice, and on the code. The projected form, which is the DFT code's default and takes only the spin along one axis, tends to give narrower gaps, and the multicollinear form wider ones. None is known to be the most accurate. We haven't tested this form's energies or densities of states against another code."]}, "run_times": {"relaxation_and_ground_state": ["The learned potential PET-MAD, first guess at the structure, which DFT may not use (18 atoms): 9 s on 4 vCPUs (AMD EPYC).", "r²SCAN single point, 3 runs (18 atoms): from 10 s (4×4×4 k-mesh, light settings) to 18 s (4×4×4 k-mesh, spin-polarised, light settings) on 4 vCPUs, summing to 43 s.", "r²SCAN single point, 8 runs (spin-polarised): from 9 s (18 atoms, 4×4×4 k-mesh, light settings) to 62 s (36 atoms, 216 k-points) on 16 vCPUs, summing to 3.8 min.", "r²SCAN relaxation, 3 runs (spin-polarised): from 21 s (18 atoms, 162 k-points, 6 steps) to 55 s (36 atoms, 72 k-points, 8 steps) on 16 vCPUs, summing to 1.9 min.", "r²SCAN single point (18 atoms, 4×4×4 k-mesh, spin-polarised, light settings): 20 s on 16 vCPUs (Intel Xeon).", "r²SCAN single point with band energies (18 atoms, 432 k-points, bands at 239 k-points, spin-polarised): 69 s on 16 vCPUs (Intel Xeon).", "r²SCAN single point (18 atoms, 4×4×4 k-mesh, with the density of states on a finer mesh, spin-polarised): 26 s on 16 vCPUs (Intel Xeon).", "r²SCAN+SOC single point (18 atoms, 4×4×4 k-mesh, with the density of states on a finer mesh): 5.7 min on 16 vCPUs (Intel Xeon).", "r²SCAN+SOC single point with band energies (18 atoms, 4×4×4 k-mesh, bands at 17 k-points, with a search for the band edges over many further k-points): 2.7 min on 16 vCPUs (Intel Xeon).", "Together these used 4.3 vCPU-hours."]}}